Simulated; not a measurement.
{"formula": "Nb3Se5Cl7", "space_group": "P2_1/m", "property": "relaxed structure and ground state", "method": {"name": "r²SCAN+rVV10", "program": "dft", "in_general": "The crystal is relaxed with density functional theory in a plane-wave PAW code, using r²SCAN+rVV10, with spin. That is r²SCAN, a meta-GGA functional, with the nonlocal rVV10 term for dispersion forces. DFT starts from a learned potential's guess (PET-MAD or PET-OMat) where that lies near the starting structure, and from the starting structure too where the guess goes far. A few collinear magnetic orders are tried wherever a moment survives, and the relaxation keeps the starting symmetry unless such an order lowers it. All this is at 0 K, for perfectly ordered crystals, without zero-point energy, spin–orbit coupling or a Hubbard U."}, "structure": {"cell": {"a": 7.62, "b": 12.661, "c": 8.093, "beta": 106.88}, "sites": [["Nb", "2e", 0.0958, 0.25, 0.018], ["Nb", "4f", 0.4769, 0.1096, 0.4405], ["Se", "2e", 0.0719, 0.25, 0.7322], ["Se", "4f", 0.2112, 0.5298, 0.3728], ["Se", "4f", 0.3131, 0.026, 0.6548], ["Cl", "2e", 0.2103, 0.25, 0.3713], ["Cl", "2e", 0.5547, 0.25, 0.6833], ["Cl", "2e", 0.6754, 0.25, 0.3525], ["Cl", "4f", 0.1078, 0.6171, 0.9613], ["Cl", "4f", 0.3526, 0.1169, 0.0984]], "relaxed_in": "r²SCAN+rVV10", "starting_structure": "a measured one from the Crystallography Open Database", "before_relaxation": {"space_group": "P2_1/m", "cell": {"a": 7.599, "b": 12.675, "c": 8.051, "beta": 106.27}, "sites": [["Nb", "2e", 0.0939, 0.25, 0.0223], ["Nb", "4f", 0.4767, 0.11, 0.4392], ["Se", "2e", 0.0697, 0.25, 0.7369], ["Se", "4f", 0.213, 0.5303, 0.3756], ["Se", "4f", 0.315, 0.0265, 0.657], ["Cl", "2e", 0.2108, 0.25, 0.375], ["Cl", "2e", 0.5545, 0.25, 0.6819], ["Cl", "2e", 0.6762, 0.25, 0.3532], ["Cl", "4f", 0.1094, 0.6164, 0.9596], ["Cl", "4f", 0.354, 0.1182, 0.0983]]}}, "values": {"volume_Å3_per_atom": 24.9, "density_g_per_cm3": 4.1, "formation_energy_eV_per_atom": -1.24, "cohesive_energy_eV_per_atom": 4.11, "band_gap_eV": 1.25, "least_direct_gap_eV": 1.29, "magnetic_order": "none"}, "measured": ["Measured at an unlisted temperature: a = 7.599 Å, b = 12.675 Å, c = 8.051 Å and β = 106.27° (Rijnsdorp and Jellinek, Journal of Solid State Chemistry 28, 149, 1979; COD 1525157). The relaxed volume is 0.4% larger. In the measured cell, the relaxed fractional coordinates put every atom within 0.05 Å of its measured place."], "notes_on_the_results": {"notes": ["Relaxed Nb₃Se₅Cl₇: space group P2_1/m, 30 atoms in the primitive cell, 24.90 Å³ per atom, 4.10 g/cm³", "Neighbours: Nb1 has 1 Se at 2.27 Å and 5 Cl (2 at 2.33, 2 at 2.52 and 1 at 2.74 Å) [NbSeCl₅ octahedron, uneven bonds, angles 75 to 102°]. Nb2 has 4 Cl at 2.57 to 2.65 Å, 4 Se (1 at 2.61, 2 at 2.62 and 1 at 2.63 Å) and 1 Nb at 2.93 Å. Se1 has 1 Nb at 2.27 Å. Se2 and Se3 have 1 Se at 2.30 Å and 2 Nb at 2.61 to 2.63 Å. Cl1 has 3 Nb (2 at 2.63 and 1 at 2.74 Å). Cl2, Cl3 and Cl5 have 2 Nb at 2.52 to 2.65 Å (87 to 108° apart). Cl4 has 1 Nb at 2.33 Å.", "The strongest bonds, judged by their lengths, form chains, and the shortest contact between those is Se–Cl at 3.38 Å.", "Formation energy: −1.240 eV per atom, from bcc Nb (space group Im-3m), trigonal Se (space group P3_121) and Cl₂ molecules.", "Magnetism: no moments. No lower state came from starting with parallel or opposed spins.", "Band gap (r²SCAN+rVV10): 1.25 eV, indirect, from the zone-boundary point k = (0.5, 0, 0) to the zone-boundary point k = (0, 0, 0.5). The least direct gap is 1.29 eV, at the zone-boundary point k = (0.5, 0, 0). Here k is in the reciprocal axes of the conventional cell."]}, "run_times": {"this_calculation": ["r²SCAN+rVV10 single point, 2 runs (30 atoms, 12 k-points, spin-polarised): 11 s (light settings) and 13 s on 16 vCPUs (AMD EPYC).", "r²SCAN+rVV10 single point (30 atoms, 12 k-points, light settings): 13 s on 4 vCPUs (AMD EPYC).", "r²SCAN+rVV10 relaxation, 2 runs (30 atoms): 14 s (63 k-points, 2 steps) and 71 s (12 k-points, 11 steps) on 16 vCPUs.", "r²SCAN+rVV10 single point with band energies, 3 runs (30 atoms, 12 k-points): from 10 s (bands at 17 k-points) to 87 s (bands at 70 k-points) on 16 vCPUs, summing to 2.0 min.", "Together these used 61 vCPU-minutes."]}}